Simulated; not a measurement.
{"formula": "Cs2MgCl4", "space_group": "Pnma", "property": "effective masses", "method": {"name": "r²SCAN+rVV10 without spin–orbit coupling or phonons, as the bare bands' conductivity masses, averaged over each edge's carriers at 300 K", "program": "The DFT code and BoltzTraP2 26.3.1", "known_error": "We have no test on bands as narrow as its holes', whose masses depend strongly on the functional, and whose real carriers often hop as small polarons, while in our tests the electrons' masses of 12 semiconductors were 8% off HSE06's."}, "notes": ["A carrier's mass is the harmonic mean over directions.", "The distance to the next band is the least at one k-point, among the states within 0.1 eV of the edge.", "Coordinates of k are in the reciprocal axes of the conventional cell.", "The remaining notes are on the crystal's structure and ground state.", "A real form can lie above another if it is made at high pressure or temperature. DFT can also misrank two forms, as r²SCAN puts rutile above anatase, and hcp Co above bcc.", "The gap of a halide in r²SCAN+rVV10 is typically 25 to 35% too narrow, by our tests."], "caution": "The crystal's structure or ground state is in some doubt; see the notes after the results.", "values": {"electron_mass_mₑ": 0.42, "electron_masses_by_direction_mₑ": {"along c": 0.41, "along b": 0.42, "along a": 0.44}, "electron_density_of_states_mass_mₑ": 0.42, "effective_density_of_conduction_states_at_300_K_per_cm3": 6.7e+18, "conduction_bottom_at": "Γ", "distance_to_the_next_conduction_band_eV": 0.91, "hole_mass_mₑ": 3.3, "hole_masses_by_direction_mₑ": {"along b": 1.2, "along c": 18, "along a": 25}, "hole_density_of_states_mass_mₑ": 9.2, "effective_density_of_valence_states_at_300_K_per_cm3": 6.9e+20, "valence_top_at": "near k = (0.29, 0, 0)", "distance_to_the_next_valence_band_eV": 0.0}, "structure": {"cell": {"a": 9.783, "b": 7.346, "c": 12.96}, "sites": [["Cs", "4c", 0.0234, 0.25, 0.1749], ["Cs", "4c", 0.3628, 0.25, 0.9046], ["Mg", "4c", 0.2673, 0.25, 0.5776], ["Cl", "4c", 0.0032, 0.25, 0.9015], ["Cl", "4c", 0.1881, 0.25, 0.4087], ["Cl", "8d", 0.1722, -0.0049, 0.6534]], "relaxed_in": "r²SCAN+rVV10", "starting_structure": "a measured one from the Crystallography Open Database"}, "ground_state": {"method": "r²SCAN+rVV10", "program": "dft", "energy_above_hull_meV_per_atom": 30, "magnetic_order": "none"}, "notes_on_the_results": {"notes": ["The valence band comes within 0.02 eV of its top at Γ too.", "The remaining notes are on the crystal's structure and ground state.", "Another structure of this formula, one built by analogy with a form of Cs₂CaCl₄, in space group I4/mmm, lies 28 meV per atom below the crystal."]}, "run_times": {"this_property": ["r²SCAN+rVV10 single point with band energies, 6 runs (28 atoms, 12 k-points): from 11 s (bands at 4 k-points) to 2.4 min (bands at 320 k-points) on 16 vCPUs (AMD EPYC), summing to 7.1 min.", "r²SCAN+rVV10 single point with band energies (28 atoms, 12 k-points, bands at 1 k-point): 21 s on 4 vCPUs (AMD EPYC).", "BoltzTraP2, band interpolation and Boltzmann transport (28 atoms, 20 bands, 364 irreducible k-points): 13 s on 4 vCPUs (AMD EPYC).", "Together these used 1.9 vCPU-hours."]}}